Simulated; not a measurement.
{"formula": "Tl2ZrI2Cl4", "space_group": "C2/m", "property": "effective masses", "method": {"name": "r²SCAN+rVV10 without spin–orbit coupling or phonons, as the bare bands' conductivity masses, averaged over each edge's carriers at 300 K", "program": "The DFT code and BoltzTraP2 26.3.1", "known_error": "Without spin–orbit coupling, masses in compounds of Tl, Pb, Bi, Po or At can be far off, and in our tests on two lead chalcogenides were about four times the measured ones or more."}, "notes": ["A carrier's mass is the harmonic mean over directions.", "The distance to the next band is the least at one k-point, among the states within 0.1 eV of the edge.", "Spin–orbit coupling on its heavy atoms can change the masses markedly.", "Coordinates of k are in the reciprocal axes of the conventional cell.", "The remaining notes are on the crystal's structure and ground state.", "The gap of a halide in r²SCAN+rVV10 is typically 25 to 35% too narrow, by our tests.", "With spin–orbit coupling a gap in r²SCAN+rVV10 is usually too narrow, so it needn't be nearer the real one than the gap without."], "structure": {"cell": {"a": 13.328, "b": 7.09, "c": 7.229, "beta": 123.53}, "sites": [["Tl", "4i", 0.2483, 0, 0.8036], ["Zr", "2a", 0, 0, 0], ["I", "4i", 0.2569, 0, 0.3258], ["Cl", "8j", 0.0285, 0.2434, 0.7913]], "relaxed_in": "r²SCAN+rVV10", "starting_structure": "a calculated one from the Alexandria database"}, "values": {"electron_mass_mₑ": 2.1, "electron_masses_by_direction_mₑ": {"at 4° from the normal to the bc plane": 1.2, "along b": 3.1, "at 4° from c": 3.7}, "electron_density_of_states_mass_mₑ": 3.4, "effective_density_of_conduction_states_at_300_K_per_cm3": 1.6e+20, "conduction_bottom_at": "Γ", "distance_to_the_next_conduction_band_eV": 0.01, "hole_mass_mₑ": 0.99, "hole_masses_by_direction_mₑ": {"at 2° from c": 0.38, "along b": 4.4, "at 2° from the normal to the bc plane": 5.9}, "hole_density_of_states_mass_mₑ": 2.1, "effective_density_of_valence_states_at_300_K_per_cm3": 7.9e+19, "valence_top_at": "zone-boundary point k = (1, 0, −0.5)", "distance_to_the_next_valence_band_eV": 0.09}, "ground_state": {"method": "r²SCAN+rVV10", "program": "dft", "energy_above_hull_meV_per_atom": 10, "magnetic_order": "none"}, "run_times": {"this_property": ["r²SCAN+rVV10 single point with band energies, 6 runs (9 atoms, 32 k-points): from 4 s (bands at 58 k-points) to 21 s (bands at 320 k-points) on 16 vCPUs, summing to 72 s.", "BoltzTraP2, band interpolation and Boltzmann transport (9 atoms, 7 bands, 688 irreducible k-points): 44 s on 4 vCPUs (AMD EPYC).", "Together these used 22 vCPU-minutes."]}}